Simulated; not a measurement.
{"formula": "Ba2Mn(HPO4)2(H2PO4)2", "space_group": "P2_1/c", "property": "electric field gradients and quadrupole couplings", "method": {"name": "r²SCAN+U (U = 1.7 eV on Mn)", "program": "dft", "known_error": "In our tests on 74 crystals, none a known magnet or with a U, 83 quadrupole couplings lay typically 10% from the measured ones, but small ones can be far off, and in four salts with nearly degenerate d orbitals Fe's Mössbauer splittings were mostly 1.6 to 3 times too large."}, "notes": ["The gradients are for atoms at rest. Vzz is the tensor's principal value of largest size. A coupling is the size of eQVzz/h, for the isotope's tabulated quadrupole moment Q (Stone, IAEA, INDC(NDS)-0833, 2021). A site's number counts its element's sites in the structure's order.", "The gradients are those of the magnetic state, whose order, uneven filling of the orbitals or slight distortion can give a site a gradient or an asymmetry that the structure's symmetry forbids. Where it makes a site's atoms differ, the largest is given. An NQR line leaves out the hyperfine field of that order, which would split it.", "Our tests had no ²H. Where water or a CH₃, NH₃ or NH₄ group turns, a measured coupling is an average, and can be far smaller.", "The remaining notes are on the crystal's structure and ground state.", "In our tests on oxides of divalent Mn or Ni, the gap in r²SCAN with a U was mostly too narrow, by up to 1.8 eV.", "r²SCAN+U can choose the wrong magnetic order, or give one to a crystal that really has none."], "caution": "Some of these results are doubtful; see the notes after them.", "structure": {"cell": {"a": 5.417, "b": 10.125, "c": 12.181, "beta": 99.88}, "sites": [["Ba", "4e", 0.133, 0.1498, 0.3226], ["Mn", "2a", 0, 0, 0], ["H", "4e", 0.2997, 0.5385, 0.0702], ["H", "4e", 0.3828, 0.6778, 0.7547], ["H", "4e", 0.4244, 0.1791, 0.0584], ["P", "4e", 0.2389, 0.7, 0.9477], ["P", "4e", 0.4194, 0.0116, 0.8069], ["O", "4e", 0.0784, 0.7168, 0.5106], ["O", "4e", 0.1603, 0.6953, 0.8225], ["O", "4e", 0.1824, 0.0106, 0.8573], ["O", "4e", 0.2386, 0.5514, 0.9872], ["O", "4e", 0.3504, 0.0501, 0.1195], ["O", "4e", 0.3801, 0.5584, 0.1937], ["O", "4e", 0.4746, 0.1627, 0.7868], ["O", "4e", 0.4745, 0.2382, 0.5212]], "relaxed_in": "r²SCAN+U (U = 1.7 eV on Mn)", "starting_structure": "a measured one from the Crystallography Open Database"}, "values": {"sites": {"Ba": {"Vzz_1e21_V_per_m2": -7.03, "asymmetry": 0.9, "isotope": "137Ba", "quadrupole_coupling_size_MHz": 40.1, "highest_NQR_line_MHz": 22.6}, "Mn": {"Vzz_1e21_V_per_m2": -2.56, "asymmetry": 0.23, "Vzz_axis": "towards a neighbouring O", "isotope": "55Mn", "quadrupole_coupling_size_MHz": 20.4, "highest_NQR_line_MHz": 6.06}, "H1": {"Vzz_1e21_V_per_m2": 2.2, "asymmetry": 0.11, "isotope": "2H", "quadrupole_coupling_size_MHz": 0.152, "highest_NQR_line_MHz": 0.118}, "H2": {"Vzz_1e21_V_per_m2": 2.54, "asymmetry": 0.11, "isotope": "2H", "quadrupole_coupling_size_MHz": 0.176, "highest_NQR_line_MHz": 0.137}, "H3": {"Vzz_1e21_V_per_m2": 2.4, "asymmetry": 0.16, "isotope": "2H", "quadrupole_coupling_size_MHz": 0.166, "highest_NQR_line_MHz": 0.131}, "P1": {"Vzz_1e21_V_per_m2": -4.08, "asymmetry": 0.63}, "P2": {"Vzz_1e21_V_per_m2": 3.05, "asymmetry": 0.39}, "O1": {"Vzz_1e21_V_per_m2": 8.54, "asymmetry": 0.38, "isotope": "17O", "quadrupole_coupling_size_MHz": 5.29, "highest_NQR_line_MHz": 1.54}, "O2": {"Vzz_1e21_V_per_m2": 8.04, "asymmetry": 0.09, "isotope": "17O", "quadrupole_coupling_size_MHz": 4.98, "highest_NQR_line_MHz": 1.49}, "O3": {"Vzz_1e21_V_per_m2": 8.81, "asymmetry": 0.06, "isotope": "17O", "quadrupole_coupling_size_MHz": 5.45, "highest_NQR_line_MHz": 1.63}, "O4": {"Vzz_1e21_V_per_m2": 10.9, "asymmetry": 0.93, "isotope": "17O", "quadrupole_coupling_size_MHz": 6.78, "highest_NQR_line_MHz": 1.81}, "O5": {"Vzz_1e21_V_per_m2": 8.66, "asymmetry": 0.32, "isotope": "17O", "quadrupole_coupling_size_MHz": 5.36, "highest_NQR_line_MHz": 1.58}, "O6": {"Vzz_1e21_V_per_m2": 8.59, "asymmetry": 0.14, "isotope": "17O", "quadrupole_coupling_size_MHz": 5.32, "highest_NQR_line_MHz": 1.59}, "O7": {"Vzz_1e21_V_per_m2": 11.2, "asymmetry": 0.95, "isotope": "17O", "quadrupole_coupling_size_MHz": 6.96, "highest_NQR_line_MHz": 1.86}, "O8": {"Vzz_1e21_V_per_m2": 11.4, "asymmetry": 0.97, "isotope": "17O", "quadrupole_coupling_size_MHz": 7.05, "highest_NQR_line_MHz": 1.87}}}, "ground_state": {"method": "r²SCAN+U", "program": "dft", "energy_above_hull_meV_per_atom": 0, "magnetic_order": "ferromagnetic", "kind_of_order_is_decided_in_this_method": false}, "notes_on_the_results": {"notes": ["By Löwdin's projections, Mn's d orbitals hold 5.18 electrons, and dxy + dx²−y² − (dxz + dyz)/2 − dz² is −0.01, with z along the axis of Vzz. These counts move charge from anions to cations, so they compare only between sites with like neighbours, and to about 0.03 electron. A positive imbalance makes Vzz more positive, but uneven p orbitals, which aren't counted, often outweigh it.", "Where the asymmetry is near 1, Vzz's sign and axis say little.", "The remaining notes are on the crystal's structure and ground state.", "The magnetic order is undecided, since the lowest states are too close to rank with confidence.", "The gap depends on the order: in r²SCAN+U and on the same k-points, another state, with opposed spins and no net moment, has a gap that is 0.12 eV wider."]}, "run_times": {"this_property": ["r²SCAN+U single point with electric field gradients (58 atoms, 72 k-points, spin-polarised): 2.0 min on 16 vCPUs (AMD EPYC).", "r²SCAN+U single point (58 atoms, 72 k-points, spin-polarised): 2.4 min on 16 vCPUs (AMD EPYC).", "Together these used 70 vCPU-minutes."]}}